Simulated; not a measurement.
{"formula": "RbKZn2As2", "space_group": "P-3m1", "property": "electric field gradients and quadrupole couplings", "method": {"name": "r²SCAN+rVV10", "program": "dft", "known_error": "In our tests on 74 crystals, 83 quadrupole couplings of various elements lay typically 10% from the measured ones, and within 25% four times in five, though small ones can be far off."}, "notes": ["The gradients are for atoms at rest. Vzz is the tensor's principal value of largest size. A coupling is the size of eQVzz/h, for the isotope's tabulated quadrupole moment Q (Stone, IAEA, INDC(NDS)-0833, 2021)."], "caution": "The crystal's structure or ground state is in some doubt; see the notes after the results.", "values": {"sites": {"Rb": {"Vzz_1e21_V_per_m2": -5.43, "asymmetry": 0.0, "isotope": "87Rb", "quadrupole_coupling_size_MHz": 17.5, "highest_NQR_line_MHz": 8.76}, "K": {"Vzz_1e21_V_per_m2": -1.33, "asymmetry": 0.0, "isotope": "39K", "quadrupole_coupling_size_MHz": 1.94, "highest_NQR_line_MHz": 0.968}, "Zn": {"Vzz_1e21_V_per_m2": 12.7, "asymmetry": 0.0, "isotope": "67Zn", "quadrupole_coupling_size_MHz": 37.5, "highest_NQR_line_MHz": 11.3}, "As": {"Vzz_1e21_V_per_m2": -5.84, "asymmetry": 0.0, "Vzz_axis": "along c", "isotope": "75As", "quadrupole_coupling_size_MHz": 43.9, "highest_NQR_line_MHz": 22.0}}}, "structure": {"cell": {"a": 4.207, "c": 10.465}, "sites": [["Rb", "1a", 0, 0, 0], ["K", "1b", 0, 0, 0.5], ["Zn", "2d", "1/3", "2/3", 0.2596], ["As", "2d", "1/3", "2/3", 0.7414]], "relaxed_in": "r²SCAN+rVV10", "starting_structure": "a calculated one from the Open Quantum Materials Database"}, "ground_state": {"method": "r²SCAN+rVV10", "program": "dft", "energy_above_hull_meV_per_atom": 0, "magnetic_order": "none"}, "notes_on_the_results": {"notes": ["By Löwdin's projections, As's p orbital along the axis of Vzz holds 1.70 electrons, and the two across it 1.52 each on average. These counts move charge from anions to cations, so they compare only between sites with like neighbours, and to about 0.03 electron. In our tests an imbalance of under 0.2 electron followed the gradient poorly.", "The remaining notes are on the crystal's structure and ground state.", "At its size, the gap in r²SCAN+rVV10 is typically 20 to 40% too narrow, by our tests, and can be under half the real one."]}, "run_times": {"this_property": ["r²SCAN+rVV10 single point with electric field gradients (6 atoms, 243 k-points): 11 s on 4 vCPUs (Intel Xeon).", "r²SCAN+rVV10 single point (6 atoms, 243 k-points): 14 s on 4 vCPUs (Intel Xeon).", "Together these used 1.7 vCPU-minutes."]}}